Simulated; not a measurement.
{"formula": "CaAl2O4", "space_group": "P2_1/m", "property": "spin–orbit splittings at the band edges", "method": {"name": "r²SCAN with spin–orbit coupling", "program": "dft", "known_error": "In our tests on 11 semiconductors with no atom heavier than tellurium, r²SCAN's split-off energies were typically 5% under the measured ones (in Carrier and Wei, arXiv:cond-mat/0403409), while its gaps are usually too narrow, and its spin splittings have had only one test against measurement (Sakano et al., arXiv:1205.3005)."}, "notes": ["The bands, and so the gap, were made self-consistent with spin–orbit coupling, with no atom moved.", "The crystal has an inversion, which with time reversal keeps every level twofold, so no band's spins are split.", "Coordinates of k are in the reciprocal axes of the conventional cell.", "The remaining notes are on the crystal's structure and ground state.", "The gap in r²SCAN is typically 20 to 30% too narrow, by our tests."], "values": {"r²SCAN_gap_without_the_coupling_eV": 5.7, "r²SCAN_gap_with_the_coupling_eV": 5.7, "valence_top_at": "zone-boundary point k = (0, 0, 0.5)", "conduction_bottom_at": "near k = (0, 0.26, 0)", "valence_spin_splitting_meV": 0, "valence_spin_splitting_coefficient_α_eV_Å": 0, "conduction_spin_splitting_meV": 0, "conduction_spin_splitting_coefficient_α_eV_Å": 0}, "structure": {"cell": {"a": 5.559, "b": 3.761, "c": 7.052, "beta": 101.4}, "sites": [["Ca", "2e", 0.2313, 0.25, 0.4282], ["Al", "2e", 0.3464, 0.25, 0.8712], ["Al", "2e", 0.8442, 0.25, 0.8877], ["O", "2e", 0.0424, 0.25, 0.6969], ["O", "2e", 0.1433, 0.25, 0.0746], ["O", "2e", 0.5568, 0.25, 0.6934], ["O", "2e", 0.6421, 0.25, 0.0715]], "relaxed_in": "r²SCAN", "starting_structure": "a calculated one from the Materials Project"}, "ground_state": {"method": "r²SCAN", "program": "dft", "energy_above_hull_meV_per_atom": 0, "magnetic_order": "none"}, "notes_on_the_results": {"notes": ["Without the coupling, neither edge is a threefold level that lies clear of the other bands, so no split-off energy is given."]}, "run_times": {"this_property": ["r²SCAN+SOC single point with band energies (14 atoms, 60 k-points, with a search for the band edges): 2.1 min on 16 vCPUs (Intel Xeon)."]}}